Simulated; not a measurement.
{"formula": "MgAl2H8", "space_group": "P-3m1", "property": "phonon spectrum", "method": {"name": "harmonic phonons by finite displacements in r²SCAN+rVV10", "program": "Our DFT code for the forces and phonopy 4.13 for the interpolation, with our own scripts for the force constants and sums", "known_error": "In our tests of r²SCAN, 11 of 136 crystals with a measured structure had an imaginary mode, and in 7 crystals whose lowest mode was at 20i to 73i cm⁻¹, VASP's lay within 9 cm⁻¹ of it."}, "notes": ["The force constants are from frozen waves at 8 distinct wavevectors, on a superlattice that is at least 11 Å across.", "The LO–TO splitting is from Born charges and ε∞ found by perturbation theory in our DFT code with r²SCAN.", "The zone's boundary is listed only where a wave doubles the cell.", "The dispersion's lines are in the reciprocal axes of the conventional cell, and run from Γ up to the wave that doubles the primitive cell. A point with * is interpolated, which is least sure for the lowest branches, and can make a real mode imaginary. At ζ = 0 the longitudinal modes have their shift for that direction.", "A negative frequency is an imaginary one.", "The remaining notes are on the crystal's structure and ground state.", "The gap in r²SCAN+rVV10 is typically 20 to 30% too narrow, by our tests."], "caution": "Some of these results are doubtful; see the notes after them.", "structure": {"cell": {"a": 5.203, "c": 5.719}, "sites": [["Mg", "1a", 0, 0, 0], ["Al", "2d", "1/3", "2/3", 0.3024], ["H", "2d", "1/3", "2/3", 0.582], ["H", "6i", 0.1675, 0.8325, 0.1959]], "relaxed_in": "r²SCAN+rVV10", "starting_structure": "a calculated one from the Materials Project"}, "values": {"has_imaginary_modes": true, "most_imaginary_frequency_cm-1": -74, "most_imaginary_at": "Γ", "highest_frequency_cm-1": 2127, "optical_frequencies_at_gamma_cm-1": [-74, -74, 175, 234, 254, 254, 272, 272, 302, 344, 344, 361, 591, 591, 631, 710, 710, 727, 727, 743, 743, 781, 1846, 1854, 1919, 1919, 1961, 1961, 2060, 2123], "frequencies_at_zone_boundary_cm-1": {"A": [-66, -66, 60, 60, 96, 170, 192, 258, 258, 273, 273, 315, 362, 377, 377, 600, 600, 655, 655, 740, 740, 756, 756, 784, 791, 1846, 1892, 1917, 1917, 1963, 1963, 2098, 2127], "M": [-65, 66, 104, 149, 180, 196, 212, 217, 234, 300, 302, 391, 393, 403, 451, 590, 623, 662, 666, 705, 735, 743, 746, 771, 810, 1845, 1846, 1915, 1964, 1978, 2033, 2071, 2114], "L": [38, 75, 96, 133, 181, 207, 216, 235, 242, 296, 339, 351, 380, 412, 421, 609, 617, 617, 630, 709, 719, 748, 766, 788, 813, 1845, 1850, 1917, 1962, 1981, 2035, 2058, 2112]}, "dispersion_cm-1": {"(ζ, 0, 0)": {"ζ = 0": [-74, -74, 0, 0, 0, 175, 234, 254, 254, 272, 293, 302, 344, 361, 374, 591, 631, 706, 710, 727, 727, 743, 743, 781, 783, 1846, 1854, 1919, 1919, 1961, 2060, 2065, 2123], "ζ = 1/4*": [-63, 56, 63, 109, 143, 186, 210, 223, 238, 290, 307, 353, 370, 382, 410, 589, 630, 681, 682, 720, 730, 742, 760, 764, 802, 1846, 1847, 1919, 1947, 1961, 2050, 2067, 2119], "ζ = 1/2": [-65, 66, 104, 149, 180, 196, 212, 217, 234, 300, 302, 391, 393, 403, 451, 590, 623, 662, 666, 705, 735, 743, 746, 771, 810, 1845, 1846, 1915, 1964, 1978, 2033, 2071, 2114]}, "(ζ, ζ, 0)": {"ζ = 0": [-74, -74, 0, 0, 0, 175, 234, 254, 254, 272, 293, 302, 344, 361, 374, 591, 631, 706, 710, 727, 727, 743, 743, 781, 783, 1846, 1854, 1919, 1919, 1961, 2060, 2065, 2123], "ζ = 1/3": [110, 125, 125, 180, 180, 189, 192, 192, 195, 305, 305, 374, 381, 457, 457, 592, 636, 636, 677, 706, 739, 739, 753, 753, 815, 1845, 1845, 1939, 1939, 1980, 2054, 2054, 2112], "ζ = 1/2": [-65, 66, 104, 149, 180, 196, 212, 217, 234, 300, 302, 391, 393, 403, 451, 590, 623, 662, 666, 705, 735, 743, 746, 771, 810, 1845, 1846, 1915, 1964, 1978, 2033, 2071, 2114]}, "(0, 0, ζ)": {"ζ = 0": [-74, -74, 0, 0, 0, 175, 234, 254, 254, 272, 272, 308, 344, 344, 361, 591, 591, 710, 710, 727, 727, 743, 743, 781, 794, 1846, 1892, 1919, 1919, 1961, 1961, 2104, 2123], "ζ = 1/8*": [-74, -74, 29, 29, 31, 174, 228, 253, 253, 274, 274, 310, 350, 350, 361, 591, 591, 701, 701, 731, 731, 745, 745, 781, 794, 1846, 1892, 1919, 1919, 1962, 1962, 2103, 2124], "ζ = 1/4*": [-73, -73, 49, 49, 61, 172, 215, 252, 252, 275, 275, 312, 362, 362, 362, 591, 591, 683, 683, 736, 736, 750, 750, 782, 793, 1846, 1892, 1918, 1918, 1962, 1962, 2101, 2125], "ζ = 1/2": [-66, -66, 60, 60, 96, 170, 192, 258, 258, 273, 273, 315, 362, 377, 377, 600, 600, 655, 655, 740, 740, 756, 756, 784, 791, 1846, 1892, 1917, 1917, 1963, 1963, 2098, 2127]}}, "density_of_states": {"bin_width_cm-1": 200, "percent_of_modes": [17, 23, 7, 25, 2, 0, 0, 0, 0, 15, 9], "percent_imaginary": 1.2}, "mean_frequency_cm-1": null, "zero_point_energy_meV_per_atom": null, "vibrational_entropy_J_per_K_mol_atoms": null, "isochoric_heat_capacity_J_per_K_mol_atoms": null}, "ground_state": {"method": "r²SCAN+rVV10", "program": "our DFT code", "energy_above_hull_meV_per_atom": 56, "magnetic_order": "none"}, "notes_on_the_results": {"notes": ["There are imaginary modes at 4 of the 8 wavevectors that were calculated. The lowest calculated mode is 74i cm⁻¹ at Γ. It has 60% of its kinetic energy on H and 40% on Al. H moves furthest. So the crystal would distort at 0 K, unless zero-point motion prevents it. Heat can make such a structure stable, which harmonic phonons can't show.", "The optical frequencies at Γ are without the shift of the longitudinal modes, which takes none above the highest.", "The sums over the modes don't count as values, since they need every mode to be real. With every imaginary mode, which is 1.2% of all, taken as a real one of the same size, the sums over the zone give a mean frequency of 798 cm⁻¹, a zero-point energy of 148.4 meV per atom, and at 298 K an entropy of 13.8 and a heat capacity of 13.2 J/(K·mol of atoms). The lowest gap in the spectrum runs from 258 to 272 cm⁻¹."]}, "run_times": {"this_property": ["Our DFT code, r²SCAN+rVV10 single point (11 atoms, 144 k-points): 7 s on 4 vCPUs (AMD EPYC).", "Our DFT code, r²SCAN+rVV10 single point, 64 runs: from 4 s (11 atoms, 144 k-points) to 21 s (66 atoms, 24 k-points) on 16 vCPUs, summing to 11 min.", "Our DFT code, r²SCAN DFPT permittivity and Born charges with their ground state (11 atoms, 100 k-points, further k-points of its own for the field's response): 8 s on 16 vCPUs (AMD EPYC).", "phonopy, phonon spectrum and thermal properties from given force constants (11 atoms): 12 s on 4 vCPUs (Intel Xeon).", "phonopy, phonon density of states from given force constants (11 atoms): 4 s on 4 vCPUs (Intel Xeon).", "phonopy, phonon dispersion from given force constants (11 atoms): 1 s on 4 vCPUs (Intel Xeon).", "Together these used 3.0 vCPU-hours."]}}